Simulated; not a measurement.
{"formula": "BaTeS3", "space_group": "Pnma", "property": "point defect", "of": {"defect": "Te vacancy"}, "method": {"name": "r²SCAN+rVV10 supercell at one k-point, searched from several starting structures in PBEsol, corrected for its size, and set against HSE06's band edges", "program": "VASP 6.6.1, with our DFT code for the band edges and the permittivity, and pydefect 0.10.1 for the correction"}, "notes": ["Charges from +2 to −4 were calculated, in a supercell of 60 atoms whose images lie 10.2 Å apart. There, at one mean-value k-point, away from Γ, VASP relaxed 41 defect structures with PBEsol, and then, with r²SCAN+rVV10, the best at each charge that the defect held. A relaxation stops, often at its first step in the second functional, once it is predicted to gain under 4 meV more in the first or 8 meV in the second, and that gain is counted. One that runs out of steps may have up to 50 meV left. The size correction (after Kumagai and Oba) uses a static permittivity of 11.0 to 17.4 by axis.", "At a charge of −2 or above, the vacancy's holes can bond the anions around it in many ways. So further starting structures brought those anions together, or moved one towards the empty site. The most promising new structures, if any, were also relaxed in r²SCAN+rVV10, and count where it finds them clearly lower. A still lower one isn't ruled out.", "The remaining notes are on the crystal's structure and ground state.", "The gap in r²SCAN+rVV10 is typically 20 to 30% too narrow, by our tests."], "caution": "Some of these results are doubtful; see the notes after them.", "structure": {"cell": {"a": 7.435, "b": 6.912, "c": 10.981}, "sites": [["Ba", "4c", 0.245, 0.25, 0.0869], ["Te", "4c", 0.4767, 0.25, 0.7552], ["S", "4c", 0.1309, 0.25, 0.5556], ["S", "8d", 0.1232, 0.514, 0.8416]], "relaxed_in": "r²SCAN+rVV10", "starting_structure": "a calculated one from the Materials Project"}, "values": {"host_band_gap_eV": 2.68, "stable_charges": [2, 1, 0, -2, -4], "transition_levels": [{"charges": "+2/+1", "above_valence_band_eV": 0.39, "below_conduction_band_eV": 2.29}, {"charges": "+1/0", "above_valence_band_eV": 0.79, "below_conduction_band_eV": 1.9}, {"charges": "0/-2", "above_valence_band_eV": 1.92, "below_conduction_band_eV": 0.76}, {"charges": "-2/-4", "above_valence_band_eV": 2.12, "below_conduction_band_eV": 0.56}], "formation_energy_with_fermi_level_at_valence_band_top_eV": {"+2": -0.41, "+1": -0.02, "0": 0.76, "-1": 3.26, "-2": 4.6, "-3": 7.13, "-4": 8.85}, "formation_energy_with_fermi_level_in_mid_gap_eV": 0.76, "growth_for_these_energies": {"favours_the_defect": "most", "chemical_potentials_from_elements_at_0_K_eV": {"Te": -0.16}, "in_equilibrium_with": ["solid BaS₃ from the Materials Project"]}, "opposite_growth": {"chemical_potentials_from_elements_at_0_K_eV": {"Te": 0.0}, "in_equilibrium_with": ["elemental Te"], "adds_to_formation_energy_eV": 0.16}, "unpaired_electrons": {"+2": 0, "+1": 1, "0": 0, "-2": 0, "-4": 0}, "capture_of_a_carrier": {"charge_before": -4, "captures": "hole", "zero_phonon_line_eV": 1.72, "relaxation_energy_eV": 0.36, "mean_phonon_energy_meV": 20, "huang_rhys_factor": 17.7, "classical_barrier_to_nonradiative_capture_eV": 1.3, "emission_peak_if_radiative_eV": 1.36, "emission_width_at_300_K_eV": 0.33}}, "ground_state": {"method": "r²SCAN+rVV10", "program": "our DFT code", "energy_above_hull_meV_per_atom": 0, "magnetic_order": "none"}, "notes_on_the_results": {"notes": ["Aligned by the mean electrostatic potential, HSE06's valence-band top lies 0.33 eV below r²SCAN+rVV10's, and its conduction-band bottom 0.25 eV above r²SCAN+rVV10's, whose gap is 2.11 eV with the supercell's settings. These values leave out spin–orbit coupling, which narrows the ground state's gap by 0.03 eV. Unless it is said below, a deep level stays put while those edges move, so its depth changes by that edge's shift.", "The level (0/−2) takes more than one electron at once (negative U), and there the charge −1 lies 0.58 eV higher. The level (−2/−4) takes more than one electron at once (negative U), and there the charge −3 lies 0.40 eV higher.", "At a charge of −4, its 3 nearest S (at first 2.38 Å away) move about 0.25 Å outwards. At a charge of −2, its 3 nearest S (at first 2.38 Å away) move by up to 0.5 Å outwards and 0.6 Å inwards, and two S have formed a bond of 2.08 Å. At a charge of 0, one S atom nearby moves 2.0 Å, into the empty site, and then has 2 S at 2.08 Å. At a charge of +1, with one unpaired electron and 87% of the atoms' spin on three S, one S atom nearby moves 2.4 Å, into the empty site, and then has 2 S at 2.01 Å. At a charge of +2, one S atom nearby moves 2.8 Å, into the empty site, and then has 3 S at 2.05 to 2.09 Å.", "At a charge of −4 the defect can capture a hole from the valence-band top, which frees 1.72 eV. The atoms then move, by 4.8 amu^½ Å in mass-weighted distance, and give 0.36 eV to phonons, so the emission peaks at 1.36 eV. Of that relaxation, 0.10 eV is the correction for the cell's size, mostly for the ions' polarisation beyond it. The motion and its forces are only those within the cell. By the forces that set off that motion, the phonons' mean energy is 20 meV, and so the Huang–Rhys factor is 18. That makes the band 0.20 eV wide at half its height in the cold, and 0.33 eV at 300 K. The two states' parabolas cross 1.3 eV up, which is the classical barrier to capture without light. Any error in HSE06's gap passes into these energies. This capture is at the level (−3/−4), 1.72 eV above the valence-band top and 0.96 eV below the conduction-band bottom. That isn't among the levels above, since the state at a charge of −3 misses being stable by 0.40 eV where it comes nearest. In that state, with one unpaired electron and 85% of the atoms' spin on six S and one Te, its 3 nearest S (at first 2.38 Å away) move by 0.2 to 0.5 Å outwards. Stiff modes rule the phonons' mean energy, so the Huang–Rhys factor is a lower bound. In our tests in GaN, this method's emission peaks were 0.15 to 0.9 eV too low.", "With the Fermi level less than 0.21 eV above the valence-band top, or less than 0.47 eV below the conduction-band bottom, its energy is below zero, so it would form until it had pushed the Fermi level back.", "The size correction reaches 2.2 eV, so the energy at a charge of −4 is less sure. At a charge of +2 it has in effect become S on Te's site beside a vacancy of S. No barrier to that change was calculated, so a plain vacancy may persist, with other levels. Only the nearest neighbours are listed, so longer bonds may be left out. HSE06 often makes so wide a gap too narrow, by a few tenths of an eV or, in the widest, by over 2 eV, so levels may lie further from one edge or both than is given, and one just inside the true gap may be missed. The edges' error also passes into the formation energies of charged states, and of those with a shallow or localised carrier."], "on_the_method": {"known_error": "This sort of defect wasn't checked systematically, but donors' levels deeper than 0.1 eV were 0.4 eV from measured ones on average, and anion vacancies' 0.6 eV; formation energies were 0.5 eV off for Schottky and Frenkel pairs, nearly all in halides, and a like calculation of neutral oxygen vacancies was 0.8 eV off."}}, "run_times": {"this_property": ["Our DFT code, r²SCAN single point, 2 runs (20 atoms): 11 s (24 k-points) and 19 s (72 k-points) on 4 vCPUs (AMD EPYC).", "Our DFT code, r²SCAN single point with band energies, 2 runs (20 atoms, 24 k-points): 7 s (bands at 16 k-points) and 10 s (bands at 44 k-points) on 16 vCPUs (AMD EPYC).", "Our DFT code, r²SCAN single point with band energies (20 atoms, 24 k-points, bands at 14 k-points): 16 s on 4 vCPUs (AMD EPYC).", "Our DFT code, HSE06 single point with band energies (20 atoms, 24 k-points, bands at 3 k-points): 2.4 min on 32 vCPUs (AMD EPYC).", "Our DFT code, r²SCAN single point with band energies (20 atoms, 54 k-points, bands at 4 k-points): 27 s on 4 vCPUs (AMD EPYC).", "Our DFT code, r²SCAN DFPT Γ-point phonons, permittivity and Born charges with their ground state (20 atoms, 36 k-points, 75-point k-mesh for the density and further k-points of its own for the field's response): 2.1 min on 16 vCPUs (AMD EPYC).", "Our DFT code, r²SCAN DFPT Γ-point phonons with their ground state (20 atoms, 96 k-points): 2.2 min on 16 vCPUs (AMD EPYC).", "pydefect, finite-size charge corrections, 49 runs: 2 to 9 s each on 4 vCPUs, summing to 2.7 min.", "Its runs, timed or not, include those on the perfect crystal, and any on an element, but not those behind its hull of competing phases."]}}